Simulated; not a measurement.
{"subject": "Diffusion of Nb in place of Al, with one Al vacancy, along the Σ5 (310)[001] symmetric tilt boundary of RhAl (CsCl type)", "series": ["Vacancies, alone or with a guest, diffusing along the Σ5 (310)[001] symmetric tilt boundary of RhAl (CsCl type), in which the moving element changes", "Diffusion of Nb in place of Al, with one Al vacancy, along grain boundaries of RhAl (CsCl type), in which the boundary changes"], "method": "Plane-wave PAW r²SCAN, at a cutoff of 450 eV, with no spin–orbit coupling, zero-point energy, tunnelling or entropy. The periodic cell has 156 sites and one defect, 8.9 Å from its images. Its size is fixed, as are the atoms at its second boundary, 12.7 Å away. The perfect crystal's cell has 128 sites, and meshes that are about as dense. A learned potential proposed the defect's forms and the hops between them, some of several atoms at once, within about 4.5 Å of the boundary. An optimiser of ours then relaxed on r²SCAN's forces the forms that might be lowest, and the forms and saddles of the lowest routes, aiming at 0.03 eV/Å, on 5 k-points and with a Gaussian smearing of 0.25 eV. Those runs had no spin. It passed by those of the host's hops that the potential, corrected by the case's DFT results, put about 0.3 eV or more under their route's top. Hops in which atoms pass from site to site in a ring round the cell, or that take an antisite about half its width from the rest of the defect, were left out. Each relaxed hop was traced from end to end, in steps that move no atom by more than about 1 Å, so a short one may have no points but its ends and its top. No frequencies were calculated. Each energy is a single point on 27 k-points, with a search for lower electronic states, extrapolated from a smearing of 0.15 eV. There the program solves a few k-points and interpolates to the rest, and the search's trials take a coarser mesh. The other methods are such single points on r²SCAN's deciding structures, on 27 k-points, scaled to their own volume of RhAl: PBEsol (360 eV, lengths × 0.9977) and RPBE (360 eV, lengths × 1.0142). Lengths, charges and moments are r²SCAN's. A route is a chain of hops that carries Nb on without end, at least partly along the named direction, and its migration barrier is its highest point over that defect's lowest form. A guest and its vacancy or extra atom travel together, within about half the cell's width, so routes on which they part are left out. Of the host's atoms only Al was sent from site to site, so forms and routes with antisites weren't sought, though any that turned up count. They could raise or lower the barrier. Each migration barrier counts from the lowest state in its own cell, so where the boundary binds the mover it can have a higher one than the crystal and still carry more.", "known_errors": "In random cases without a gap, a second search, twice as hard and on another potential, changed the easiest direction's value by 0.03 eV on average (2% of the mean value), and by over 0.1 eV in 4 of 32, and the other direction's by 0.02 eV on average (1% of the mean value), and by over 0.1 eV in 3 of 32. In tests, mostly of metals' grain boundaries, a new search in a cell of about twice the area changed the easiest direction's value by 0.15 eV on average (8% of the mean value), and by over 0.1 eV in 7 of 12, and the other direction's by 0.13 eV on average (6% of the mean value), and by over 0.1 eV in 3 of 11. One ordered boundary or interface at 0 K isn't a real one, which is more disordered and has many routes. ", "lab_check": "Too few measurements could be compared to pass or fail our migration barriers in conducting compounds. The mean error of r²SCAN was 1.56 eV for 3 loosely measured activation energies of guests in films of TiN (205% of their size, with all of ours too high). Such measurements disagree widely, and a film may have open gaps between its grains.", "clean_boundary": {"method": "r²SCAN", "crystal": "CsCl type", "sigma": 5, "disorientation_deg": 36.87, "energy_J_m2": 1.503, "excess_volume_A": 0.47, "work_of_separation_J_m2": 3.5, "roomiest_hole_radius_A": 2.24, "roomiest_hole_radius_in_the_bulk_A": 1.67, "repeat_in_coincidence_cells": 1, "found_by": "A search of 1,000 trials on interatomic potentials, ranked by the learned PET-MAD, varied the grains' slide, the boundary's number of atoms and its repeat, at the crystal's composition. r²SCAN relaxed the lowest candidates, and this is the lowest of those that ended soundly, or the simplest that ties with it."}, "in_the_perfect_crystal": [{"defect": "Nb in place of Al, with one Al vacancy", "searched": {"PET-MAD": {"starts": 20, "forms": 4, "paths": 4}, "r²SCAN": {"forms": 4, "paths": 1}}, "forms": [{"form": "A", "Nb": {"neighbours_A": {"Rh": [2.56, 2.56, 2.57, 2.57, 2.65, 2.65, 2.65, 2.65], "Al": [3.0, 3.0, 3.0, 3.0, 3.08]}, "next_atom_beyond_those_A": 4.13, "Voronoi_volume_A3": 14.0, "from_the_nearest_Al_site_A": 0.09, "Bader_charge_e": 1.44}, "emptiest_Al_site_before_it_was_emptied": {"neighbours_A": {"Rh": [2.58, 2.58, 2.58, 2.58, 2.58, 2.58, 2.58, 2.58], "Al": [2.98, 2.98, 2.98, 2.98, 2.98, 2.98]}, "next_atom_beyond_those_A": 4.21, "Voronoi_volume_A3": 13.2}, "nearest_atom_to_that_site_now_A": 2.59, "Nb_to_that_A": 2.89, "over_the_lowest_form_eV": {"r²SCAN": 0.0}}, {"form": "B", "Nb": {"neighbours_A": {"Rh": [2.58, 2.6, 2.6, 2.6, 2.62, 2.62, 2.62, 2.64], "Al": [2.99, 2.99, 3.0, 3.03, 3.03, 3.03]}, "next_atom_beyond_those_A": 4.2, "Voronoi_volume_A3": 13.7, "from_the_nearest_Al_site_A": 0.04, "Bader_charge_e": 1.47}, "emptiest_Al_site_before_it_was_emptied": {"neighbours_A": {"Rh": [2.58, 2.58, 2.58, 2.58, 2.58, 2.58, 2.58, 2.58], "Al": [2.98, 2.98, 2.98, 2.98, 2.98, 2.98]}, "next_atom_beyond_those_A": 4.21, "Voronoi_volume_A3": 13.2}, "nearest_atom_to_that_site_now_A": 2.53, "Nb_to_that_A": 5.11, "over_the_lowest_form_eV": {"r²SCAN": 0.03}}, {"form": "C", "Nb": {"neighbours_A": {"Rh": [2.58, 2.58, 2.61, 2.61, 2.61, 2.61, 2.63, 2.63], "Al": [2.99, 2.99, 3.0, 3.0, 3.03, 3.03]}, "next_atom_beyond_those_A": 4.2, "Voronoi_volume_A3": 13.7, "from_the_nearest_Al_site_A": 0.03, "Bader_charge_e": 1.46}, "emptiest_Al_site_before_it_was_emptied": {"neighbours_A": {"Rh": [2.58, 2.58, 2.58, 2.58, 2.58, 2.58, 2.58, 2.58], "Al": [2.98, 2.98, 2.98, 2.98, 2.98, 2.98]}, "next_atom_beyond_those_A": 4.21, "Voronoi_volume_A3": 13.2}, "nearest_atom_to_that_site_now_A": 2.58, "Nb_to_that_A": 4.18, "over_the_lowest_form_eV": {"r²SCAN": 0.06}}], "main_hops": [{"hop": 1, "between_forms": ["A", "A"], "atoms_that_move_A": [["Nb", 2.8]], "Nb_at_the_top": {"neighbours_A": {"Rh": [2.39, 2.39, 2.39, 2.39]}, "next_atom_beyond_those_A": 3.3, "Voronoi_volume_A3": 17.9, "Bader_charge_e": 1.43}, "top_over_its_two_ends_eV": {"r²SCAN": [3.14, 3.14]}, "top_over_the_lowest_form_eV": {"r²SCAN": 3.14}}], "lowest_route_in_any_direction": {"hops_in_a_repeat": 5, "repeat_A": 2.98, "highest_hop": 1, "migration_barrier_eV": {"r²SCAN": 3.14, "PBEsol": 3.09, "RPBE": 2.84}}}], "at_the_boundary": [{"defect": "Nb in place of Al, with one Al vacancy", "searched": {"PET-MAD": {"starts": 91, "forms": 71, "paths": 128}, "r²SCAN": {"forms": 15, "paths": 8}}, "forms": [{"form": "A", "Nb": {"height_A": 0.0, "neighbours_A": {"Rh": [2.58, 2.58, 2.92, 2.92, 2.93, 2.93], "Al": [2.83, 3.21, 3.22, 3.22, 3.22]}, "next_atom_beyond_those_A": 3.54, "Voronoi_volume_A3": 18.7, "from_the_nearest_Al_site_A": 1.32}, "emptiest_Al_site_before_it_was_emptied": {"height_A": 1.3, "neighbours_A": {"Rh": [2.5, 2.5, 2.53, 2.53, 2.62, 2.62], "Al": [2.6, 2.84, 2.9, 2.98, 2.98, 3.13]}, "next_atom_beyond_those_A": 3.96, "Voronoi_volume_A3": 14.2}, "nearest_atom_to_that_site_now_A": 1.32, "Nb_to_that_A": 1.32, "over_the_lowest_form_eV": {"r²SCAN": 0.0}}, {"form": "B", "Nb": {"height_A": 1.12, "neighbours_A": {"Rh": [2.49, 2.55, 2.59, 2.68, 2.7, 2.77], "Al": [2.57, 2.98, 3.01, 3.06, 3.16]}, "next_atom_beyond_those_A": 3.53, "Voronoi_volume_A3": 15.8, "from_the_nearest_Al_site_A": 0.26}, "emptiest_Al_site_before_it_was_emptied": {"height_A": 1.3, "neighbours_A": {"Rh": [2.5, 2.5, 2.53, 2.53, 2.62, 2.62], "Al": [2.6, 2.84, 2.9, 2.98, 2.98, 3.13]}, "next_atom_beyond_those_A": 3.96, "Voronoi_volume_A3": 14.2}, "nearest_atom_to_that_site_now_A": 2.24, "Nb_to_that_A": 2.87, "over_the_lowest_form_eV": {"r²SCAN": 1.17}}, {"form": "C", "Nb": {"height_A": 1.93, "neighbours_A": {"Rh": [2.44, 2.44, 2.69, 2.69, 2.74, 2.74, 2.78, 2.78], "Al": [2.99, 3.0]}, "next_atom_beyond_those_A": 3.07, "Voronoi_volume_A3": 15.1, "from_the_nearest_Al_site_A": 0.14}, "emptiest_Al_site_before_it_was_emptied": {"height_A": 3.06, "neighbours_A": {"Rh": [2.47, 2.47, 2.59, 2.59, 2.6, 2.6, 2.61, 2.61], "Al": [2.95, 2.98, 2.98, 2.98, 3.01, 3.2]}, "next_atom_beyond_those_A": 4.18, "Voronoi_volume_A3": 13.2}, "nearest_atom_to_that_site_now_A": 2.4, "Nb_to_that_A": 2.88, "over_the_lowest_form_eV": {"r²SCAN": 1.63}}, {"form": "D", "Nb": {"height_A": 2.91, "neighbours_A": {"Rh": [2.44, 2.44, 2.61, 2.61, 2.67, 2.67, 2.74, 2.74], "Al": [3.01, 3.01, 3.08, 3.1, 3.14]}, "next_atom_beyond_those_A": 4.14, "Voronoi_volume_A3": 14.2, "from_the_nearest_Al_site_A": 0.18}, "emptiest_Al_site_before_it_was_emptied": {"height_A": 1.94, "neighbours_A": {"Rh": [2.51, 2.51, 2.64, 2.64, 2.69, 2.69, 2.71, 2.71], "Al": [2.9, 2.98, 2.98, 3.01, 3.16]}, "next_atom_beyond_those_A": 3.88, "Voronoi_volume_A3": 14.4}, "nearest_atom_to_that_site_now_A": 2.53, "Nb_to_that_A": 2.85, "over_the_lowest_form_eV": {"r²SCAN": 1.83}}], "main_hops": [{"hop": 1, "between_forms": ["B", "B"], "atoms_that_move_A": [["Nb", 2.74]], "Nb_at_the_top": {"height_A": 0.97, "neighbours_A": {"Rh": [2.41, 2.45, 2.46], "Al": [2.7, 2.7]}, "next_atom_beyond_those_A": 3.25, "Voronoi_volume_A3": 18.2, "moment_muB": 0.27}, "top_over_its_two_ends_eV": {"r²SCAN": [1.14, 1.14]}, "top_over_the_lowest_form_eV": {"r²SCAN": 2.31}}, {"hop": 2, "between_forms": ["D", "C"], "atoms_that_move_A": [["Nb", 2.72]], "Nb_at_the_top": {"height_A": 2.27, "neighbours_A": {"Rh": [2.27, 2.28, 2.51, 2.51]}, "next_atom_beyond_those_A": 3.27, "Voronoi_volume_A3": 18.8}, "top_over_its_two_ends_eV": {"r²SCAN": [2.61, 2.81]}, "top_over_the_lowest_form_eV": {"r²SCAN": 4.44}}], "lowest_route_along_[001]": {"hops_in_a_repeat": 5, "repeat_A": {"[001]": 2.98, "[1-30]": 0.0}, "highest_hop": 1, "migration_barrier_eV": {"r²SCAN": 2.31, "PBEsol": 2.28, "RPBE": 2.05}}, "lowest_route_along_[1-30]": {"hops_in_a_repeat": 20, "repeat_A": {"[001]": 0.0, "[1-30]": 9.42}, "highest_hop": 2, "migration_barrier_eV": {"r²SCAN": 4.44, "PBEsol": 4.43, "RPBE": 3.94}}}], "result": {"in the perfect crystal": {"migration_barrier_eV": {"r²SCAN": 3.14, "PBEsol": 3.09, "RPBE": 2.84}}, "along [001]": {"migration_barrier_eV": {"r²SCAN": 2.31, "PBEsol": 2.28, "RPBE": 2.05}}, "along [1-30]": {"migration_barrier_eV": {"r²SCAN": 4.44, "PBEsol": 4.43, "RPBE": 3.94}}, "segregation_energy_eV_negative_if_bound": {"r²SCAN": -1.64, "PBEsol": -1.58, "RPBE": -1.35}, "easiest_top_over_the_lowest_state_in_the_perfect_crystal_eV": {"r²SCAN": 0.68, "PBEsol": 0.7, "RPBE": 0.7}, "easiest_direction_less_the_perfect_crystal_eV": {"r²SCAN": -0.83, "PBEsol": -0.8, "RPBE": -0.79}, "agreement": "The methods agree on the sign. In r²SCAN, PBEsol and RPBE the migration barrier is lower along the boundary. They span 0.04 eV, or 5% of the largest.", "with_the_segregation_energy_counted": {"about": "That difference plus the segregation energy is the change in the activation energy of the flux that this defect carries, while it's dilute and in equilibrium with the perfect crystal. A strongly bound one soon fills its sites, and then gains less. Another defect may carry more.", "easiest_direction_less_the_perfect_crystal_eV": {"r²SCAN": -2.46, "PBEsol": -2.38, "RPBE": -2.14}, "agreement": "The methods agree on the sign. In r²SCAN, PBEsol and RPBE that flux has a lower activation energy along the boundary. They span 0.32 eV, or 13% of the largest."}, "log10_rates": {"about": "The common logarithm of (kT/h) exp(−E/kT), per second, with that migration barrier as E. The prefactor is assumed, and entropies and correlation are left out, so it may be off by a few powers of ten. It's for a defect that is already there.", "at_100_C": {"easiest direction": {"r²SCAN": -18.3, "PBEsol": -17.9, "RPBE": -14.8, "spread": 3.5}, "perfect crystal": {"r²SCAN": -29.5, "PBEsol": -28.8, "RPBE": -25.5, "spread": 4.0}}, "at_400_C": {"easiest direction": {"r²SCAN": -4.1, "PBEsol": -3.9, "RPBE": -2.2, "spread": 1.9}, "perfect crystal": {"r²SCAN": -10.4, "PBEsol": -10.0, "RPBE": -8.1, "spread": 2.3}}}}, "structures": {"of": "Nb in place of Al, with one Al vacancy, at the boundary, relaxed in r²SCAN", "cell_A": [[8.9356, 0.0, 0.0], [0.0, 9.419, 0.0], [0.0, 0.0, 25.4271]], "boundary_at_z_A": 12.71, "symbols": "Rh Rh Rh Rh Rh Rh Rh Rh Rh Al Al Al Al Al Al Al Al Al Al Al Al Al Al Al Rh Rh Rh Rh Rh Rh Rh Rh Rh Rh Rh Rh Rh Rh Rh Rh Rh Rh Rh Rh Rh Rh Rh Rh Rh Rh Rh Rh Rh Rh Rh Rh Rh Rh Rh Rh Rh Rh Rh Rh Rh Rh Rh Rh Rh Rh Rh Rh Rh Rh Rh Rh Rh Rh Rh Rh Rh Rh Rh Rh Rh Rh Rh Rh Rh Rh Rh Rh Rh Al Al Al Al Al Al Al Al Al Al Al Al Al Al Al Al Al Al Al Al Al Al Al Al Al Al Al Al Al Al Al Al Al Al Al Al Al Al Al Al Al Al Al Al Al Al Al Al Al Al Al Al Al Al Al Al Al Al Al Al Al Nb", "lowest_form_A": [[0.0, 4.36, 0.0], [0.0, 1.32, 1.29], [0.0, 1.32, 24.13], [2.98, 4.36, 0.0], [2.98, 1.32, 1.29], [2.98, 1.32, 24.13], [5.96, 4.36, 0.0], [5.96, 1.32, 1.29], [5.96, 1.32, 24.13], [1.49, 8.92, 0.0], [1.49, 6.07, 1.3], [1.49, 3.24, 1.94], [1.49, 3.24, 23.49], [1.49, 6.07, 24.12], [4.47, 8.92, 0.0], [4.47, 6.07, 1.3], [4.47, 3.24, 1.94], [4.47, 3.24, 23.49], [4.47, 6.07, 24.12], [7.45, 8.92, 0.0], [7.45, 6.07, 1.3], [7.45, 3.24, 1.94], [7.45, 3.24, 23.49], [7.45, 6.07, 24.12], [0.0, 7.96, 2.09], [-0.0, 5.1, 3.07], [-0.0, 2.35, 4.04], [-0.0, 8.94, 4.97], [-0.0, 6.11, 5.88], [0.0, 3.3, 6.88], [0.0, 0.49, 7.8], [0.0, 7.07, 8.7], [0.03, 4.3, 9.71], [0.05, 1.48, 10.75], [-0.01, 8.05, 11.42], [-0.03, 5.2, 12.72], [-0.01, 8.04, 14.01], [0.05, 1.48, 14.68], [0.04, 4.3, 15.71], [0.0, 7.07, 16.73], [0.0, 0.49, 17.63], [0.01, 3.3, 18.54], [0.0, 6.11, 19.55], [0.0, 8.94, 20.45], [0.0, 2.35, 21.39], [0.0, 5.1, 22.36], [-0.0, 7.96, 23.34], [2.98, 7.96, 2.09], [2.98, 5.1, 3.07], [2.98, 2.35, 4.04], [2.98, 8.94, 4.97], [2.98, 6.11, 5.88], [2.97, 3.3, 6.88], [2.98, 0.49, 7.8], [2.97, 7.07, 8.7], [2.94, 4.3, 9.72], [2.92, 1.48, 10.75], [2.99, 8.05, 11.42], [3.01, 5.2, 12.72], [2.99, 8.04, 14.01], [2.93, 1.48, 14.67], [2.94, 4.3, 15.71], [2.98, 7.07, 16.73], [2.98, 0.49, 17.63], [2.98, 3.3, 18.54], [2.98, 6.11, 19.55], [2.98, 8.94, 20.45], [2.98, 2.35, 21.39], [2.98, 5.1, 22.36], [2.98, 7.96, 23.34], [5.96, 7.96, 2.09], [5.96, 5.1, 3.07], [5.96, 2.35, 4.04], [5.96, 8.94, 4.98], [5.96, 6.11, 5.89], [5.96, 3.3, 6.89], [5.96, 0.49, 7.79], [5.96, 7.06, 8.71], [5.96, 4.29, 9.69], [5.96, 1.46, 10.68], [5.96, 8.08, 11.43], [5.96, 5.07, 12.72], [5.96, 8.08, 13.99], [5.96, 1.46, 14.75], [5.96, 4.29, 15.74], [5.96, 7.06, 16.72], [5.96, 0.49, 17.64], [5.96, 3.3, 18.54], [5.96, 6.11, 19.54], [5.96, 8.94, 20.45], [5.96, 2.35, 21.39], [5.96, 5.1, 22.36], [5.96, 7.96, 23.34], [1.49, 0.45, 3.07], [1.49, 7.06, 3.98], [1.49, 4.2, 4.97], [1.49, 1.42, 5.9], [1.49, 8.0, 6.86], [1.49, 5.21, 7.8], [1.49, 2.37, 8.84], [1.49, 8.98, 9.69], [1.49, 6.13, 10.77], [1.49, 0.28, 12.72], [1.49, 6.13, 14.66], [1.49, 8.98, 15.74], [1.49, 2.37, 16.59], [1.49, 5.21, 17.63], [1.49, 8.0, 18.57], [1.49, 1.42, 19.53], [1.49, 4.2, 20.46], [1.49, 7.06, 21.44], [1.49, 0.45, 22.36], [4.47, 0.45, 3.07], [4.47, 7.06, 3.99], [4.47, 4.2, 4.98], [4.47, 1.42, 5.9], [4.47, 8.0, 6.86], [4.44, 5.2, 7.82], [4.44, 2.36, 8.8], [4.46, 8.99, 9.69], [4.48, 6.16, 10.74], [4.43, 3.37, 11.43], [4.44, 0.48, 12.71], [4.43, 3.37, 14.0], [4.48, 6.16, 14.69], [4.46, 8.99, 15.74], [4.44, 2.36, 16.63], [4.45, 5.2, 17.61], [4.47, 8.0, 18.57], [4.47, 1.42, 19.53], [4.47, 4.2, 20.45], [4.47, 7.06, 21.44], [4.47, 0.45, 22.36], [7.44, 0.45, 3.07], [7.44, 7.06, 3.99], [7.44, 4.2, 4.98], [7.45, 1.42, 5.9], [7.45, 8.0, 6.86], [7.47, 5.2, 7.82], [7.47, 2.36, 8.8], [7.46, 8.99, 9.69], [7.43, 6.16, 10.74], [7.48, 3.37, 11.43], [7.47, 0.48, 12.72], [7.49, 3.36, 14.0], [7.44, 6.16, 14.69], [7.46, 8.99, 15.74], [7.47, 2.36, 16.63], [7.47, 5.2, 17.61], [7.45, 8.0, 18.57], [7.45, 1.42, 19.53], [7.45, 4.2, 20.45], [7.44, 7.06, 21.44], [7.45, 0.45, 22.36], [1.49, 3.11, 12.71]], "top_of_the_easiest_route_A": [[0.0, 4.36, 0.0], [0.0, 1.32, 1.29], [0.0, 1.32, 24.13], [2.98, 4.36, 0.0], [2.98, 1.32, 1.29], [2.98, 1.32, 24.13], [5.96, 4.36, 0.0], [5.96, 1.32, 1.29], [5.96, 1.32, 24.13], [1.49, 8.92, 0.0], [1.49, 6.07, 1.3], [1.49, 3.24, 1.94], [1.49, 3.24, 23.49], [1.49, 6.07, 24.12], [4.47, 8.92, 0.0], [4.47, 6.07, 1.3], [4.47, 3.24, 1.94], [4.47, 3.24, 23.49], [4.47, 6.07, 24.12], [7.45, 8.92, 0.0], [7.45, 6.07, 1.3], [7.45, 3.24, 1.94], [7.45, 3.24, 23.49], [7.45, 6.07, 24.12], [0.0, 7.96, 2.08], [-0.0, 5.09, 3.06], [-0.0, 2.33, 4.03], [-0.0, 8.91, 4.96], [-0.01, 6.08, 5.87], [-0.01, 3.26, 6.86], [-0.01, 0.44, 7.76], [-0.01, 7.02, 8.7], [0.04, 4.24, 9.71], [0.02, 1.4, 10.68], [0.0, 8.02, 11.44], [-0.01, 5.16, 12.75], [-0.0, 8.15, 14.0], [-0.01, 1.5, 14.78], [-0.0, 4.35, 15.78], [-0.0, 7.12, 16.74], [0.0, 0.53, 17.66], [0.0, 3.34, 18.57], [0.0, 6.15, 19.57], [0.0, 8.97, 20.47], [0.0, 2.38, 21.4], [0.0, 5.12, 22.37], [0.0, 7.97, 23.35], [2.98, 7.96, 2.08], [2.98, 5.09, 3.06], [2.98, 2.33, 4.0], [2.98, 8.91, 4.95], [2.98, 6.08, 5.86], [2.98, 3.25, 6.81], [2.98, 0.43, 7.74], [2.98, 7.02, 8.69], [2.98, 4.25, 9.48], [2.98, 1.23, 10.53], [2.98, 7.99, 11.43], [2.98, 5.44, 12.96], [2.98, 8.17, 14.02], [2.98, 1.58, 14.7], [2.98, 4.36, 15.76], [2.98, 7.14, 16.75], [2.98, 0.55, 17.64], [2.98, 3.34, 18.56], [2.98, 6.15, 19.57], [2.98, 8.97, 20.46], [2.98, 2.38, 21.4], [2.98, 5.12, 22.37], [2.98, 7.97, 23.35], [5.96, 7.96, 2.08], [5.96, 5.09, 3.06], [5.96, 2.33, 4.03], [5.96, 8.91, 4.96], [5.97, 6.08, 5.87], [5.96, 3.26, 6.86], [5.96, 0.44, 7.76], [5.97, 7.02, 8.7], [5.91, 4.24, 9.71], [5.94, 1.4, 10.68], [5.95, 8.02, 11.44], [5.96, 5.17, 12.75], [5.96, 8.15, 14.0], [5.97, 1.5, 14.78], [5.96, 4.35, 15.78], [5.96, 7.12, 16.74], [5.95, 0.53, 17.66], [5.96, 3.34, 18.57], [5.96, 6.15, 19.57], [5.96, 8.97, 20.47], [5.96, 2.38, 21.4], [5.96, 5.12, 22.37], [5.96, 7.97, 23.35], [1.49, 0.43, 3.06], [1.49, 7.04, 3.98], [1.49, 4.17, 4.95], [1.49, 1.38, 5.88], [1.49, 7.96, 6.84], [1.45, 5.17, 7.75], [1.47, 2.31, 8.78], [1.45, 8.87, 9.65], [1.52, 6.05, 10.79], [1.51, 0.53, 12.69], [1.39, 3.42, 13.92], [1.44, 6.26, 14.76], [1.5, 9.06, 15.75], [1.5, 2.42, 16.64], [1.5, 5.26, 17.65], [1.49, 8.05, 18.59], [1.49, 1.46, 19.54], [1.49, 4.23, 20.47], [1.49, 7.08, 21.46], [1.49, 0.46, 22.37], [4.47, 0.43, 3.06], [4.47, 7.04, 3.98], [4.47, 4.17, 4.95], [4.47, 1.38, 5.88], [4.47, 7.96, 6.84], [4.5, 5.17, 7.75], [4.49, 2.31, 8.78], [4.51, 8.87, 9.65], [4.44, 6.05, 10.79], [4.44, 0.54, 12.69], [4.57, 3.42, 13.92], [4.51, 6.26, 14.76], [4.46, 9.06, 15.75], [4.46, 2.42, 16.64], [4.46, 5.26, 17.65], [4.47, 8.05, 18.59], [4.47, 1.46, 19.54], [4.47, 4.23, 20.47], [4.47, 7.08, 21.46], [4.47, 0.46, 22.37], [7.45, 0.43, 3.06], [7.45, 7.04, 3.97], [7.45, 4.18, 4.96], [7.45, 1.38, 5.88], [7.44, 7.96, 6.86], [7.45, 5.13, 7.85], [7.44, 2.32, 8.8], [7.44, 8.97, 9.71], [7.44, 6.12, 10.75], [7.44, 3.34, 11.42], [7.45, 0.51, 12.68], [7.45, 3.42, 14.01], [7.45, 6.23, 14.64], [7.45, 9.02, 15.77], [7.45, 2.4, 16.68], [7.45, 5.26, 17.66], [7.45, 8.05, 18.6], [7.45, 1.46, 19.55], [7.45, 4.23, 20.47], [7.45, 7.08, 21.46], [7.45, 0.46, 22.37], [2.98, 3.31, 11.74]]}, "run_times": ["search for forms and paths on the learned potential PET-MAD (155 atoms): 1,415 s on 16 vCPUs (AMD EPYC 9755).", "force constants on the learned potential PET-MAD, from which DFT's optimiser starts, 7 runs (155 atoms): 33 to 211 s each on 8 vCPUs (AMD EPYC 9755).", "r²SCAN relaxations of forms, paths and saddles in the DFT code, 7 runs (155 atoms): 17 to 111 s each on one H100.", "search for forms and paths on the learned potential PET-MAD, 7 runs (127 to 155 atoms): 1 to 115 s each on 8 vCPUs (AMD EPYC 9755).", "r²SCAN single point, with a search for lower electronic states, in the DFT code, 10 runs (127 to 155 atoms): 32 to 85 s each on one H100.", "PBEsol stresses of the perfect crystal, for its lattice, in the DFT code (2 atoms): 10 s on 16 vCPUs (AMD EPYC).", "PBEsol single point, with a search for lower electronic states, in the DFT code, 6 runs (127 to 155 atoms): 18 to 28 s each on one H100.", "RPBE stresses of the perfect crystal, for its lattice, in the DFT code (2 atoms): 8 s on 16 vCPUs (AMD EPYC).", "RPBE single point, with a search for lower electronic states, in the DFT code, 6 runs (127 to 155 atoms): 18 to 39 s each on one H100.", "r²SCAN single point, with a search for lower electronic states, in the DFT code (156 atoms): 38 s on one H200.", "PBEsol single point, with a search for lower electronic states, in the DFT code (156 atoms): 18 s on one H200.", "RPBE single point, with a search for lower electronic states, in the DFT code (156 atoms): 21 s on one H200.", "r²SCAN relaxations of forms, paths and saddles in the DFT code, 4 runs (127 atoms): 243 to 768 s each on 8 vCPUs (AMD EPYC 9755).", "r²SCAN single point, with a search for lower electronic states, in the DFT code (128 atoms): 207 s on 16 vCPUs (AMD EPYC).", "PBEsol single point, with a search for lower electronic states, in the DFT code (128 atoms): 87 s on 16 vCPUs (AMD EPYC).", "RPBE single point, with a search for lower electronic states, in the DFT code (128 atoms): 80 s on 16 vCPUs (AMD EPYC)."]}